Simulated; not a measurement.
{"material": "amorphous Ti₀.₆Hf₀.₄O₂ on monolayer WSe₂", "family": "amorphous insulators on monolayer channels", "design": {"channel": "WSe2", "host": "Ti", "guest": "Hf", "share": 0.4, "nitrogen": 0}, "what": "one periodic stack of amorphous Ti₀.₆Hf₀.₄O₂ and monolayer WSe₂, with two interfaces", "formula": "Hf16Ti24W12H8O84Se24", "method": "A stack is periodic, with one perfect trigonal prismatic sheet of 12 formula units between the two faces of a film of the insulator. The film was melted and quenched alone by the learned potential PET-MAD, with every mass set to 25 u, and four hydrogens on each face, which extra anions balance (two H₂O in an oxide). Restraints kept it within 21 Å, the anions apart, and each hydrogen on an anion near its face. That potential, with D3's dispersion, laid the sheet on the film and set the stack's height. Then r²SCAN+rVV10 relaxed its atoms for up to about eight steps at Γ, and r²SCAN at one other k-point lined up the sheet and the film's middle by the potentials at their atoms. The insulator's edges are medians over 6 cells of the glass alone, which PET-MAD quenched and r²SCAN relaxed. They are from PBE0 with 1/ε∞ of exact exchange, in one snapshot of PET-MAD's zero-point and 300 K vibrations. The sheet is cut from the 2H crystal, as r²SCAN+rVV10 relaxes that. Its edges are the free sheet's in HSE06, each moved as spin–orbit coupling moves r²SCAN's. The code is our DFT code, but for the crystal, the spin–orbit shifts and the glass's ε∞, which are VASP's.", "check_against_measurements": {"summary": "This method failed its check, against 20 barriers for holes by photoemission on MoS₂ and WS₂ of one or more layers. A change of insulator was 1.31 eV off (root mean square), where 0.5 was allowed and predicting no change gives 1.28. The values were 1.0 eV off, and the worst, one each of TiO₂ and ZnO, 2.5 eV. Three changes of channel on silica were 0.95 eV off, against 0.57. Six conduction edges by internal photoemission were from 0.4 eV too low to 1.4 eV too high. These figures are from before hydrogen was tethered to the anions in the melt. The channel's gap, which the barrier for electrons subtracts, is unchecked, as are the density, the permittivity and the bonds.", "properties": {}}, "caveats": ["The barriers rest on the dipoles of the film's faces, which the potential and the assumed amount of hydrogen set, and the standard errors leave that out. The potential feels no long-range field, and nothing keeps a film unpolarised. So a stack's barriers are for the film's middle, between faces whose own can differ by 2 eV. An insulator that is grown on a sheet may meet it quite differently, and its screening of the sheet's gap isn't included.", "A stack has a gap if r²SCAN gives it over 0.3 eV at its one k-point. The others are averaged in, and the mean is unsound if they are the majority.", "By our own rule, a cell is partly crystallised if its cations' strongest Bragg peak is over half a perfect crystal's. Glassy ones have 0.15 to 0.4 of it, and some lie between.", "The hybrid's gaps of these glasses can miss those of real films by about 2 eV either way. Silica's is 9.9 eV against a measured 8.9 (Afanas'ev and Stesmans, 2000).", "The quick quench leaves defects in some films, such as molecules of water, or silicon with under four anions."], "this_stack": {"electron_barrier_ev": 0.278, "hole_barrier_ev": 2.875, "r2scan_gap_at_one_k_point_ev": 1.628}, "mean_of_all_stacks": {"electron_barrier_ev": -0.011, "hole_barrier_ev": 3.162, "percent_with_a_gap": 100.0}, "partly_crystallised": false, "strongest_bragg_peak_of_the_cations": 0.38, "closest_pair_across_without_hydrogen": {"atoms": "Se–O", "angstrom": 3.15}, "hydrogens_on_no_anion": 0, "oxygens_with_two_or_more_hydrogens": 1, "quench_ps": 14.4, "structure_from_learned_potential": {"lattice_angstrom": [[11.424, 0.0, 0.0], [-5.712, 9.894, 0.0], [0.0, 0.0, 24.963]], "sites_fractional": [["W", 0.1944, 0.6684, 0.0692], ["Se", 0.8594, 0.3353, 0.0023], ["Se", 0.8599, 0.3343, 0.1356], ["W", 0.3598, 0.0016, 0.0687], ["Se", 0.0273, 0.6681, 0.004], ["Se", 0.0271, 0.6685, 0.136], ["W", 0.1939, 0.1685, 0.068], ["Se", 0.8608, 0.8345, 0.0026], ["Se", 0.8601, 0.8358, 0.1359], ["W", 0.3602, 0.5019, 0.0681], ["Se", 0.0257, 0.1675, 0.0018], ["Se", 0.0267, 0.1684, 0.1343], ["W", 0.5271, 0.8358, 0.0689], ["Se", 0.1932, 0.5021, 0.0019], ["Se", 0.1938, 0.5008, 0.1351], ["W", 0.527, 0.3349, 0.0683], ["Se", 0.193, 0.0006, 0.0019], ["Se", 0.1942, 0.0036, 0.1354], ["W", 0.6944, 0.6692, 0.0692], ["Se", 0.3605, 0.3351, 0.0014], ["Se", 0.3611, 0.336, 0.1339], ["W", 0.8592, 0.0009, 0.0686], ["Se", 0.5285, 0.6695, 0.0023], ["Se", 0.5261, 0.668, 0.1352], ["W", 0.6928, 0.1681, 0.0689], ["Se", 0.3606, 0.8349, 0.0024], ["Se", 0.3605, 0.8357, 0.1356], ["W", 0.8598, 0.5009, 0.0696], ["Se", 0.5265, 0.1679, 0.0019], ["Se", 0.5261, 0.1686, 0.1352], ["W", 0.027, 0.8356, 0.0695], ["Se", 0.695, 0.5033, 0.0029], ["Se", 0.6924, 0.5013, 0.1357], ["W", 0.0264, 0.3353, 0.0684], ["Se", 0.6931, 0.0018, 0.0023], ["Se", 0.6933, 0.0018, 0.1356], ["Ti", 0.0011, 0.0121, 0.3504], ["O", 0.431, 0.5451, 0.8224], ["O", 0.8457, 0.9353, 0.5716], ["Ti", 0.6949, 0.9512, 0.5897], ["O", 0.4093, 0.538, 0.4375], ["O", 0.8585, 0.8131, 0.4804], ["O", 0.0789, 0.9833, 0.7159], ["O", 0.5506, 0.7983, 0.576], ["Ti", 0.6725, 0.2199, 0.8464], ["Ti", 0.1449, 0.456, 0.6875], ["O", 0.8033, 0.7587, 0.7053], ["Ti", 0.1604, 0.5229, 0.573], ["O", 0.3905, 0.9432, 0.362], ["O", 0.4325, 0.3948, 0.719], ["O", 0.5286, 0.5671, 0.5284], ["Ti", 0.7808, 0.5686, 0.8328], ["O", 0.1424, 0.1648, 0.6182], ["Ti", 0.1492, 0.0784, 0.4706], ["O", 0.1283, 0.7469, 0.7603], ["O", 0.3515, 0.1693, 0.659], ["O", 0.6249, 0.78, 0.4678], ["Hf", 0.7847, 0.2602, 0.552], ["Ti", 0.4436, 0.7312, 0.7365], ["Ti", 0.9257, 0.2201, 0.7742], ["O", 0.7678, 0.6228, 0.5527], ["O", 0.5746, 0.4099, 0.4807], ["O", 0.182, 0.3126, 0.7028], ["Ti", 0.8105, 0.3955, 0.7266], ["O", 0.2737, 0.4969, 0.521], ["Ti", 0.6739, 0.3517, 0.4386], ["Hf", 0.1013, 0.8155, 0.8315], ["Ti", 0.5842, 0.6854, 0.8539], ["Hf", 0.5521, 0.9296, 0.3521], ["O", 0.9669, 0.6602, 0.8788], ["O", 0.3868, 0.4457, 0.3267], ["O", 0.3161, 0.0056, 0.7676], ["O", 0.2592, 0.8445, 0.8775], ["O", 0.0954, 0.2633, 0.8009], ["Ti", 0.6026, 0.4602, 0.5702], ["O", 0.4976, 0.7399, 0.3482], ["O", 0.9742, 0.8275, 0.6262], ["Hf", 0.6486, 0.5513, 0.7071], ["O", 0.6504, 0.6057, 0.3893], ["O", 0.3143, 0.9874, 0.5821], ["O", 0.7713, 0.9081, 0.8961], ["O", 0.0895, 0.5364, 0.6383], ["O", 0.5619, 0.0526, 0.8754], ["O", 0.3119, 0.2221, 0.4408], ["O", 0.2495, 0.4577, 0.6212], ["O", 0.6905, 0.6226, 0.8823], ["O", 0.0933, 0.1928, 0.338], ["Hf", 0.3434, 0.0725, 0.394], ["Ti", 0.4878, 0.5855, 0.3717], ["Hf", 0.2976, 0.3956, 0.7751], ["Hf", 0.164, 0.9972, 0.6259], ["O", 0.9783, 0.4608, 0.5368], ["O", 0.114, 0.0015, 0.399], ["O", 0.609, 0.9246, 0.7481], ["O", 0.989, 0.3863, 0.7308], ["O", 0.2562, 0.9851, 0.4684], ["O", 0.5312, 0.1588, 0.4281], ["Hf", 0.3645, 0.3826, 0.4935], ["O", 0.3349, 0.1662, 0.3287], ["O", 0.6683, 0.0094, 0.4182], ["O", 0.0398, 0.7411, 0.5375], ["O", 0.5514, 0.4955, 0.6332], ["O", 0.4838, 0.0652, 0.6885], ["Ti", 0.2665, 0.2713, 0.3105], ["Hf", 0.4939, 0.1446, 0.6092], ["Ti", 0.9816, 0.5929, 0.4919], ["O", 0.6854, 0.3798, 0.3674], ["O", 0.4362, 0.8746, 0.4855], ["O", 0.394, 0.8, 0.685], ["Hf", 0.3272, 0.3393, 0.6432], ["Hf", 0.2477, 0.8424, 0.5168], ["Ti", 0.4262, 0.8752, 0.8585], ["O", 0.7296, 0.9546, 0.6637], ["O", 0.8999, 0.0463, 0.7582], ["O", 0.7255, 0.0536, 0.5201], ["O", 0.8527, 0.5624, 0.6948], ["O", 0.7657, 0.1993, 0.7231], ["Hf", 0.9864, 0.7626, 0.7083], ["O", 0.1749, 0.2363, 0.5121], ["O", 0.5645, 0.6821, 0.7127], ["O", 0.8242, 0.2022, 0.8308], ["O", 0.7061, 0.3815, 0.885], ["O", 0.9102, 0.7162, 0.7921], ["O", 0.8335, 0.9339, 0.3822], ["O", 0.6919, 0.7941, 0.8016], ["O", 0.2322, 0.2481, 0.2389], ["O", 0.6418, 0.0169, 0.2863], ["Hf", 0.4416, 0.6908, 0.5125], ["O", 0.7672, 0.2807, 0.4732], ["O", 0.6531, 0.0991, 0.6152], ["O", 0.8165, 0.4291, 0.7947], ["O", 0.4117, 0.3143, 0.567], ["O", 0.9999, 0.9276, 0.2887], ["O", 0.2787, 0.7007, 0.5587], ["Ti", 0.7429, 0.868, 0.7348], ["Ti", 0.7902, 0.9439, 0.4509], ["O", 0.1434, 0.6809, 0.4628], ["O", 0.6303, 0.345, 0.7052], ["Ti", 0.9118, 0.8036, 0.5551], ["O", 0.2788, 0.5546, 0.7377], ["O", 0.8243, 0.5448, 0.454], ["Hf", 0.4391, 0.201, 0.7392], ["O", 0.6713, 0.3435, 0.5881], ["O", 0.0721, 0.975, 0.8301], ["Hf", 0.0098, 0.1289, 0.5577], ["O", 0.2836, 0.2093, 0.7822], ["O", 0.5621, 0.2074, 0.7963], ["O", 0.6488, 0.5239, 0.7852], ["O", 0.0882, 0.9862, 0.5435], ["O", 0.5497, 0.1316, 0.5329], ["O", 0.1826, 0.8548, 0.6713], ["O", 0.9639, 0.0702, 0.4737], ["O", 0.9325, 0.2376, 0.5839], ["Ti", 0.2967, 0.8699, 0.7268], ["Ti", 0.0922, 0.0826, 0.7747], ["Ti", 0.6393, 0.0453, 0.694], ["O", 0.4907, 0.7705, 0.8838], ["Ti", 0.58, 0.053, 0.4756], ["O", 0.3786, 0.8079, 0.7892], ["Hf", 0.6881, 0.6325, 0.4688], ["H", 0.0764, 0.9575, 0.2653], ["H", 0.6961, 0.4669, 0.3576], ["H", 0.1485, 0.2301, 0.2225], ["H", 0.6693, 0.0931, 0.2634], ["H", 0.847, 0.9189, 0.875], ["H", 0.7486, 0.972, 0.8808], ["H", 0.9874, 0.6368, 0.9134], ["H", 0.6509, 0.3824, 0.9141]]}, "structure_after_r2scan": {"lattice_angstrom": [[11.424, 0.0, 0.0], [-5.712, 9.894, 0.0], [0.0, 0.0, 24.963]], "sites_fractional": [["W", 0.2453, 0.7048, 0.0674], ["Se", 0.9099, 0.3722, 0.9998], ["Se", 0.9112, 0.3714, 0.1342], ["W", 0.4094, 0.0373, 0.0674], ["Se", 0.0783, 0.7051, 0.0016], ["Se", 0.0781, 0.7055, 0.1342], ["W", 0.245, 0.2052, 0.0666], ["Se", 0.9112, 0.8707, 1.0], ["Se", 0.9108, 0.8725, 0.1342], ["W", 0.4105, 0.5378, 0.0668], ["Se", 0.0772, 0.2049, 0.9996], ["Se", 0.076, 0.2049, 0.132], ["W", 0.5772, 0.872, 0.067], ["Se", 0.2447, 0.5391, 0.9996], ["Se", 0.2441, 0.5374, 0.1339], ["W", 0.5776, 0.3724, 0.0673], ["Se", 0.2439, 0.0378, 0.9998], ["Se", 0.2439, 0.0394, 0.1343], ["W", 0.7447, 0.7053, 0.0673], ["Se", 0.4115, 0.3719, 0.9996], ["Se", 0.4108, 0.3718, 0.1338], ["W", 0.9093, 0.037, 0.0663], ["Se", 0.5779, 0.7047, 0.0005], ["Se", 0.5769, 0.7048, 0.1339], ["W", 0.7446, 0.2053, 0.0672], ["Se", 0.4106, 0.8718, 0.0003], ["Se", 0.4111, 0.8716, 0.1344], ["W", 0.9102, 0.5377, 0.0678], ["Se", 0.5765, 0.2041, 0.0009], ["Se", 0.5771, 0.2048, 0.1341], ["W", 0.0777, 0.8727, 0.0674], ["Se", 0.745, 0.5392, 0.0009], ["Se", 0.7438, 0.5384, 0.1346], ["W", 0.0772, 0.3729, 0.0663], ["Se", 0.7432, 0.0391, 0.0], ["Se", 0.7441, 0.0381, 0.1339], ["Ti", 0.9918, 0.007, 0.3512], ["O", 0.4154, 0.5307, 0.8242], ["O", 0.8321, 0.9263, 0.5718], ["Ti", 0.6812, 0.9415, 0.5897], ["O", 0.3972, 0.5321, 0.4384], ["O", 0.8454, 0.8046, 0.4812], ["O", 0.0647, 0.9735, 0.7167], ["O", 0.5371, 0.7887, 0.5757], ["Ti", 0.6552, 0.2056, 0.8479], ["Ti", 0.1318, 0.4442, 0.688], ["O", 0.7885, 0.7492, 0.7069], ["Ti", 0.147, 0.5134, 0.5734], ["O", 0.3787, 0.932, 0.3646], ["O", 0.418, 0.3853, 0.7196], ["O", 0.5154, 0.5579, 0.5287], ["Ti", 0.7635, 0.5551, 0.8338], ["O", 0.1284, 0.1544, 0.6188], ["Ti", 0.1369, 0.0688, 0.4717], ["O", 0.1126, 0.7374, 0.7619], ["O", 0.3385, 0.16, 0.6593], ["O", 0.612, 0.7712, 0.4675], ["Hf", 0.7696, 0.2498, 0.5522], ["Ti", 0.4277, 0.7205, 0.7366], ["Ti", 0.9101, 0.2091, 0.7747], ["O", 0.754, 0.6145, 0.5534], ["O", 0.5613, 0.4014, 0.4808], ["O", 0.1673, 0.3009, 0.7031], ["Ti", 0.797, 0.3866, 0.7263], ["O", 0.2601, 0.4873, 0.5212], ["Ti", 0.6609, 0.3433, 0.4391], ["Hf", 0.0818, 0.8019, 0.8332], ["Ti", 0.5666, 0.6731, 0.8556], ["Hf", 0.5412, 0.9221, 0.3523], ["O", 0.9479, 0.6455, 0.88], ["O", 0.3749, 0.4376, 0.3278], ["O", 0.3044, 0.9966, 0.7679], ["O", 0.2411, 0.8293, 0.8775], ["O", 0.0806, 0.2512, 0.8013], ["Ti", 0.5879, 0.4507, 0.5705], ["O", 0.4891, 0.7332, 0.3476], ["O", 0.9591, 0.8181, 0.627], ["Hf", 0.634, 0.5417, 0.7078], ["O", 0.6371, 0.5961, 0.3901], ["O", 0.2993, 0.9763, 0.583], ["O", 0.7462, 0.8796, 0.8974], ["O", 0.0743, 0.5233, 0.6386], ["O", 0.5446, 0.039, 0.8754], ["O", 0.299, 0.2121, 0.4413], ["O", 0.2365, 0.4475, 0.6215], ["O", 0.6736, 0.6087, 0.8821], ["O", 0.0872, 0.1862, 0.3393], ["Hf", 0.3292, 0.0609, 0.3949], ["Ti", 0.4754, 0.5782, 0.3722], ["Hf", 0.2829, 0.384, 0.7763], ["Hf", 0.1499, 0.9869, 0.6269], ["O", 0.9658, 0.4518, 0.5367], ["O", 0.1034, 0.9914, 0.3998], ["O", 0.5916, 0.9153, 0.7472], ["O", 0.9773, 0.3755, 0.7317], ["O", 0.2435, 0.976, 0.4701], ["O", 0.5167, 0.1512, 0.4294], ["Hf", 0.3505, 0.3728, 0.4936], ["O", 0.3302, 0.1604, 0.3303], ["O", 0.6547, 0.0009, 0.4187], ["O", 0.0263, 0.7313, 0.5382], ["O", 0.5368, 0.4839, 0.6336], ["O", 0.4703, 0.0546, 0.6882], ["Ti", 0.2602, 0.2623, 0.3108], ["Hf", 0.4797, 0.1339, 0.6091], ["Ti", 0.9689, 0.5841, 0.4923], ["O", 0.6758, 0.372, 0.3678], ["O", 0.4219, 0.8647, 0.4858], ["O", 0.3728, 0.7843, 0.6853], ["Hf", 0.3134, 0.3292, 0.6441], ["Hf", 0.2346, 0.8316, 0.5176], ["Ti", 0.408, 0.8608, 0.8596], ["O", 0.7139, 0.9429, 0.6638], ["O", 0.8835, 0.0351, 0.7584], ["O", 0.712, 0.044, 0.5199], ["O", 0.8382, 0.5537, 0.6945], ["O", 0.754, 0.1901, 0.7231], ["Hf", 0.9706, 0.7524, 0.7095], ["O", 0.1627, 0.2258, 0.5131], ["O", 0.549, 0.6723, 0.7118], ["O", 0.8082, 0.1917, 0.8313], ["O", 0.6894, 0.3716, 0.8834], ["O", 0.8936, 0.7053, 0.7928], ["O", 0.8231, 0.9295, 0.383], ["O", 0.668, 0.7798, 0.8013], ["O", 0.234, 0.2352, 0.2392], ["O", 0.635, 0.0168, 0.2889], ["Hf", 0.4283, 0.6806, 0.5119], ["O", 0.7527, 0.2705, 0.4736], ["O", 0.6401, 0.09, 0.615], ["O", 0.8053, 0.4219, 0.7936], ["O", 0.3979, 0.3056, 0.5668], ["O", 0.9908, 0.9242, 0.2897], ["O", 0.2654, 0.6911, 0.5596], ["Ti", 0.7252, 0.8569, 0.7354], ["Ti", 0.7779, 0.9364, 0.4515], ["O", 0.1309, 0.6726, 0.463], ["O", 0.6165, 0.3353, 0.7049], ["Ti", 0.8981, 0.7941, 0.5559], ["O", 0.2653, 0.5421, 0.7388], ["O", 0.8106, 0.5364, 0.455], ["Hf", 0.426, 0.1911, 0.7396], ["O", 0.6575, 0.334, 0.5881], ["O", 0.0564, 0.9639, 0.8311], ["Hf", 0.9971, 0.1198, 0.5587], ["O", 0.2688, 0.1975, 0.7818], ["O", 0.5517, 0.1972, 0.7955], ["O", 0.6329, 0.5109, 0.785], ["O", 0.0739, 0.9761, 0.5446], ["O", 0.5364, 0.1216, 0.5335], ["O", 0.1664, 0.8434, 0.6724], ["O", 0.9523, 0.0612, 0.4747], ["O", 0.918, 0.2273, 0.5841], ["Ti", 0.2805, 0.8581, 0.7281], ["Ti", 0.0771, 0.0715, 0.7758], ["Ti", 0.6267, 0.0378, 0.6936], ["O", 0.4698, 0.7549, 0.8851], ["Ti", 0.5658, 0.0435, 0.4753], ["O", 0.3627, 0.7953, 0.7898], ["Hf", 0.6754, 0.6241, 0.469], ["H", 0.0501, 0.9638, 0.2594], ["H", 0.6842, 0.4583, 0.3579], ["H", 0.1727, 0.2529, 0.2188], ["H", 0.6544, 0.0837, 0.2621], ["H", 0.8272, 0.8964, 0.8785], ["H", 0.7294, 0.9509, 0.8859], ["H", 0.97, 0.6192, 0.9135], ["H", 0.6404, 0.3753, 0.9143]]}, "definitions": "The barrier for holes is the channel's valence edge less the insulator's, and that for electrons is the insulator's conduction edge less the channel's. By our own rule, the glass's valence edge passes over one filled level for every 20 anions, which in oxides usually puts it 0.2 to 0.7 eV under the highest, and with nitrogen can put it further. Its conduction edge passes over up to as many empty levels that are spread over fewer than ten atoms.", "run_times": ["r²SCAN and HSE06 on the channel in our DFT code, 2 runs (3 to 12 atoms): 24 to 45 s each on 16 vCPUs (AMD EPYC, Intel Xeon).", "melt, quench and vibrations of the glass with PET-MAD, 6 runs (105 atoms): 894 to 1,101 s each on 4 vCPUs (Intel Xeon).", "r²SCAN relaxation of the glass in our DFT code, 6 runs (105 atoms): 194 to 494 s each on 16 vCPUs (AMD EPYC).", "levels of the glass in our DFT code, once with HSE06 and twice with dielectric-dependent PBE0, 6 runs (105 atoms): 345 to 821 s each on 16 vCPUs (AMD EPYC, Intel Xeon).", "melt and quench of the film with PET-MAD, 16 runs (132 atoms): 2,167 to 2,782 s each on 4 vCPUs (AMD EPYC).", "relaxation of the sheet on the film with PET-MAD and D3, 16 runs (168 atoms): 325 to 737 s each on 4 vCPUs (AMD EPYC, Intel Xeon).", "r²SCAN+rVV10 relaxation of the stack in our DFT code, 16 runs (168 atoms): 107 to 567 s each on 16 vCPUs (AMD EPYC, Intel Xeon)."]}